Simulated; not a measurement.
{"material": "amorphous Sn₆₂Zn₂₄Hf₁₄ oxide", "nominal_atomic_percent": {"Hf": 5.07, "O": 63.77, "Sn": 22.46, "Zn": 8.7}, "how_its_cells_were_made": "The learned potential PET-MAD-S 1.6 cooled 6 melts of about 100 atoms (starting temperature 3100 to 3600 K) at 68 to 80 K/ps, with its pressure corrected to DFT's, to 45% of their starting temperature, and then to 300 K in a few ps. VASP, in r²SCAN+rVV10 without spin, then relaxed each glass's atoms and volume at 0 K. Springs kept the hot anions from pairing. So fast a quench leaves more disorder than a real glass has, and the composition may really crystallise or unmix.", "cell": "Number 1 of 6. One cell's values scatter about the glass's.", "atoms_in_the_cell": {"Hf": 5, "O": 65, "Sn": 23, "Zn": 9}, "structure": {"method": "A learned potential's quench, last relaxed in r²SCAN+rVV10 by our DFT code.", "cubic_cell_side_angstrom": 10.798, "positions_angstrom": {"Hf": [[5.53, 0.98, 5.06], [10.65, 4.2, 5.19], [9.74, 10.52, 0.83], [6.98, 9.41, 2.66], [6.47, 2.21, 2.26]], "O": [[6.2, 2.33, 6.49], [0.63, 9.54, 1.66], [0.06, 9.88, 9.98], [10.62, 0.93, 2.75], [10.65, 7.04, 0.09], [6.94, 7.6, 6.27], [9.28, 10.66, 5.15], [5.98, 6.36, 9.99], [5.15, 3.78, 10.11], [4.27, 7.13, 4.63], [7.24, 2.08, 4.25], [6.78, 9.79, 4.67], [6.73, 7.45, 3.14], [1.33, 0.83, 7.79], [7.6, 3.69, 9.11], [0.67, 7.38, 8.12], [5.02, 1.72, 0.99], [8.55, 6.9, 8.44], [3.06, 7.63, 10.09], [2.42, 1.2, 2.7], [8.48, 9.27, 10.16], [3.5, 1.38, 5.35], [4.41, 6.54, 1.48], [2.9, 5.82, 7.52], [5.88, 8.81, 9.29], [4.67, 7.52, 7.31], [3.13, 9.84, 8.42], [8.0, 0.57, 2.34], [3.61, 3.94, 6.01], [0.84, 3.41, 6.73], [2.73, 3.42, 1.37], [9.19, 1.31, 8.29], [9.98, 9.4, 7.28], [0.11, 4.25, 1.21], [5.55, 0.27, 3.04], [8.33, 0.98, 10.67], [5.98, 1.05, 9.04], [3.75, 2.47, 8.4], [10.16, 4.22, 9.2], [5.9, 5.06, 7.54], [1.24, 3.34, 3.8], [8.22, 5.88, 0.64], [1.63, 6.73, 2.24], [2.11, 4.05, 9.72], [6.22, 5.25, 4.85], [9.81, 2.26, 5.62], [9.59, 6.22, 3.17], [0.76, 8.45, 4.03], [2.21, 8.61, 6.32], [8.11, 3.19, 0.94], [3.62, 4.93, 3.47], [1.1, 0.15, 5.29], [6.23, 4.35, 2.05], [8.94, 8.98, 2.06], [7.15, 10.18, 7.33], [8.78, 4.81, 6.0], [5.01, 2.55, 3.72], [9.31, 7.74, 5.27], [4.66, 10.26, 6.26], [9.39, 3.48, 3.47], [5.39, 9.37, 1.22], [3.14, 9.52, 3.04], [0.71, 5.93, 5.51], [2.91, 0.7, 0.02], [0.01, 1.65, 0.28]], "Sn": [[6.53, 7.13, 8.21], [2.67, 10.7, 6.54], [0.96, 2.53, 1.89], [8.24, 9.2, 6.03], [1.3, 10.34, 3.39], [0.36, 7.8, 6.0], [3.54, 2.64, 10.51], [3.96, 0.1, 1.75], [10.66, 7.65, 2.14], [4.52, 5.72, 6.17], [4.87, 7.83, 0.02], [2.75, 7.76, 8.15], [9.13, 4.74, 1.95], [9.32, 2.61, 9.97], [10.41, 0.71, 6.75], [9.99, 8.16, 9.3], [9.08, 1.44, 3.92], [5.38, 5.91, 3.12], [2.38, 3.89, 7.74], [5.8, 3.0, 8.3], [3.19, 3.1, 4.2], [6.78, 4.71, 0.05], [7.73, 0.01, 9.07]], "Zn": [[1.69, 10.71, 9.56], [8.0, 6.4, 4.8], [2.67, 7.62, 3.58], [5.05, 10.29, 8.29], [8.93, 5.0, 7.95], [2.73, 5.33, 1.71], [7.25, 3.67, 5.52], [5.28, 8.55, 5.53], [0.59, 5.25, 10.35]]}}, "density": {"method": "The volume that VASP's r²SCAN+rVV10 gave after the learned potential's quench.", "known_error": "It was 4% from the measured density (root mean square) in 45 oxide glasses and dense films.", "g_per_cm3": 6.93}, "thermal_conductivity": {"method": "Calculated by the harmonic theory of Allen and Feldman, in r²SCAN+rVV10 without spin, by our plane-wave PAW DFT code. That relaxed the cell's atoms again at its volume, to 0.003 eV/Å, and found its force constants by perturbation theory, at 500 eV and Γ. They were interpolated to 4×4×4 wavevectors, with the long-ranged forces of the Born charges. A mode's diffusivity sums its couplings to the others by the heat flux, and we gave that sum's delta function a Gaussian's standard deviation of 1 meV, which is four spacings of the lower half of the modes. The modes have Bose–Einstein statistics, and the structure is frozen at every temperature. Anharmonicity, the long free paths of sound waves, any electrons' heat and a film's interfaces are left out.", "known_error": "It usually reads low, and it failed its check on films. For about 55 bulk oxide glasses at room temperature, it gave a median 0.8 of the measured value, and 0.65 to 1.1 for eight in ten. About a quarter of those were measured as diffusivities, which we multiplied by our own heat capacities. For 19 oxide and nitride films the median was 0.8 too, but that range was 0.5 to 1.6, and it predicted the changes between one laboratory's films no better than assuming none. In–Zn and In–Ga–Zn oxides read 0.45 to 0.75, and no oxide of Hf or Zr could be checked. Other temperatures are nearly unchecked, and the cold values can be much lower still, as Si₃N₄'s was at 100 K.", "at_300_k_w_per_m_k": 0.835, "along_x_y_and_z_at_300_k_w_per_m_k": [0.821, 0.817, 0.867], "by_temperature_w_per_m_k": {"100 K": 0.446, "150 K": 0.597, "200 K": 0.705, "250 K": 0.781, "300 K": 0.835, "400 K": 0.901, "500 K": 0.937, "600 K": 0.958}}, "dielectric_response": {"method": "Perturbation theory in r²SCAN+rVV10 by our DFT code, on a shifted 2×2×2 mesh, with the ions' part from the harmonic modes at Γ. One soft mode can dominate that part in a cell.", "known_error": "These weren't themselves checked against measurements. In 356 oxide cells both constants were a median 2% above those of a method in VASP, whose static constant erred by about 25% against measured oxides. That one was 1.6 to 1.8 times too high for five of nine films with much La or Zr, and only 0.4 to 0.6 of the four highest measured constants, those of Nb₂O₅, SrTa₂O₆, LaLuO₃ and a bismuth borate.", "electronic_dielectric_constant": 4.27, "static_dielectric_constant": 14.9, "mean_born_charges_e": {"Hf": 4.9, "O": -2.14, "Sn": 4.09, "Zn": 2.26}}, "run_times": ["r²SCAN+rVV10 relaxation, perturbation theory with a field and Allen–Feldman sums in our DFT code (102 atoms): 711 s on 16 vCPUs (AMD EPYC)."]}